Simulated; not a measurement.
{"formula": "Mn2Si(P2O7)2", "space_group": "C2/c", "property": "infrared spectrum", "method": {"name": "r²SCAN+U (U = 1.7 eV on Mn), from the harmonic vibrations at Γ and the Born charges, with those charges from Berry phases, and with the electronic permittivity in HSE06", "program": "dft", "known_error": "In our tests of r²SCAN on 200 measured infrared and Raman lines of 41 crystals, half of the frequencies were within 1.6% and nine in ten within 7%, soft ones worst, but no intensity was compared with a measurement; none of those tests was on a magnet."}, "notes": ["In our tests HSE06's electronic permittivity was 5% below the measured one in MnO, and 7 to 25% below PBEsol+U's in four oxides.", "By symmetry, the optical modes are 31Ag + 32Bg, seen in Raman spectra alone; and 30Au + 30Bu, seen in infrared spectra alone.", "Only a few kinds of bond are examined in naming a mode's motion, so it may also stretch others.", "The lines are at their harmonic, transverse frequencies. Stability away from Γ wasn't calculated. Intensities are areas, averaged over directions and for a mole of the formula as it's written. A relative one has the largest as 100, and is null where symmetry forbids the line. Brackets give the direction of the field that is absorbed. Only the main shares of the kinetic energy are given.", "The remaining notes are on the crystal's structure and ground state.", "In our tests on oxides of divalent Mn or Ni, the gap in r²SCAN with a U was mostly too narrow, by up to 1.8 eV.", "r²SCAN+U can choose the wrong magnetic order, or give one to a crystal that really has none."], "caution": "Some of these results are doubtful; see the notes after them.", "values": {"infrared_active_lines": 60, "strongest_line_cm-1": 956, "its_intensity_km_per_mol": 2989, "total_intensity_km_per_mol": 16453, "highest_polar_longitudinal_frequency_cm-1": 1318, "lines": [{"frequency_cm-1": 43, "symmetry": "Bg", "relative_intensity": null, "raman_active": true, "kinetic_energy": "O 61%, Mn 22%"}, {"frequency_cm-1": 81, "symmetry": "Bu (⊥ b)", "relative_intensity": 0, "raman_active": false, "kinetic_energy": "O 54%, P 25%, Mn 20%"}, {"frequency_cm-1": 83, "symmetry": "Ag", "relative_intensity": null, "raman_active": true, "kinetic_energy": "O 53%, Mn 21%, P 15%"}, {"frequency_cm-1": 96, "symmetry": "Au (∥ b)", "relative_intensity": 0, "raman_active": false, "kinetic_energy": "O 65%, Mn 20%"}, {"frequency_cm-1": 97, "symmetry": "Ag", "relative_intensity": null, "raman_active": true, "kinetic_energy": "O 65%, P 26%"}, {"frequency_cm-1": 100, "symmetry": "Bg", "relative_intensity": null, "raman_active": true, "kinetic_energy": "O 62%, P 22%"}, {"frequency_cm-1": 103, "symmetry": "Bg", "relative_intensity": null, "raman_active": true, "kinetic_energy": "O 67%, P 20%"}, {"frequency_cm-1": 104, "symmetry": "Au (∥ b)", "relative_intensity": 0, "raman_active": false, "kinetic_energy": "O 61%, Mn 27%"}, {"frequency_cm-1": 106, "symmetry": "Bu (⊥ b)", "relative_intensity": 2, "raman_active": false, "kinetic_energy": "O 49%, Mn 40%"}, {"frequency_cm-1": 108, "symmetry": "Ag", "relative_intensity": null, "raman_active": true, "kinetic_energy": "O 49%, Mn 37%"}, {"frequency_cm-1": 122, "symmetry": "Bu (⊥ b)", "relative_intensity": 0, "raman_active": false, "kinetic_energy": "O 87%"}, {"frequency_cm-1": 132, "symmetry": "Au (∥ b)", "relative_intensity": 0, "raman_active": false, "kinetic_energy": "Mn 65%, O 30%"}, {"frequency_cm-1": 132, "symmetry": "Bg", "relative_intensity": null, "raman_active": true, "kinetic_energy": "O 67%, P 17%"}, {"frequency_cm-1": 137, "symmetry": "Bg", "relative_intensity": null, "raman_active": true, "kinetic_energy": "O 59%, P 25%"}, {"frequency_cm-1": 140, "symmetry": "Ag", "relative_intensity": null, "raman_active": true, "kinetic_energy": "O 48%, Mn 36%, P 16%"}, {"frequency_cm-1": 141, "symmetry": "Bu (⊥ b)", "relative_intensity": 3, "raman_active": false, "kinetic_energy": "O 48%, Mn 35%, P 17%"}, {"frequency_cm-1": 145, "symmetry": "Ag", "relative_intensity": null, "raman_active": true, "kinetic_energy": "O 70%, Mn 20%"}, {"frequency_cm-1": 151, "symmetry": "Bg", "relative_intensity": null, "raman_active": true, "kinetic_energy": "Mn 53%, O 34%"}, {"frequency_cm-1": 156, "symmetry": "Au (∥ b)", "relative_intensity": 2, "raman_active": false, "kinetic_energy": "O 74%"}, {"frequency_cm-1": 159, "symmetry": "Au (∥ b)", "relative_intensity": 1, "raman_active": false, "kinetic_energy": "O 60%, P 19%, Mn 17%"}, {"frequency_cm-1": 162, "symmetry": "Bu (⊥ b)", "relative_intensity": 0, "raman_active": false, "kinetic_energy": "O 84%"}, {"frequency_cm-1": 162, "symmetry": "Bg", "relative_intensity": null, "raman_active": true, "kinetic_energy": "O 69%, Mn 23%"}, {"frequency_cm-1": 170, "symmetry": "Ag", "relative_intensity": null, "raman_active": true, "kinetic_energy": "O 72%, Mn 23%"}, {"frequency_cm-1": 174, "symmetry": "Ag", "relative_intensity": null, "raman_active": true, "kinetic_energy": "O 66%, P 20%"}, {"frequency_cm-1": 178, "symmetry": "Bg", "relative_intensity": null, "raman_active": true, "kinetic_energy": "O 74%"}, {"frequency_cm-1": 178, "symmetry": "Au (∥ b)", "relative_intensity": 6, "raman_active": false, "kinetic_energy": "O 52%, Mn 34%"}, {"frequency_cm-1": 185, "symmetry": "Bu (⊥ b)", "relative_intensity": 2, "raman_active": false, "kinetic_energy": "O 63%, Mn 33%"}, {"frequency_cm-1": 191, "symmetry": "Ag", "relative_intensity": null, "raman_active": true, "kinetic_energy": "Mn 67%, O 28%"}, {"frequency_cm-1": 199, "symmetry": "Au (∥ b)", "relative_intensity": 2, "raman_active": false, "kinetic_energy": "O 68%, Mn 26%"}, {"frequency_cm-1": 204, "symmetry": "Bg", "relative_intensity": null, "raman_active": true, "kinetic_energy": "Mn 53%, O 41%"}, {"frequency_cm-1": 206, "symmetry": "Bu (⊥ b)", "relative_intensity": 3, "raman_active": false, "kinetic_energy": "O 56%, Mn 39%"}, {"frequency_cm-1": 209, "symmetry": "Ag", "relative_intensity": null, "raman_active": true, "kinetic_energy": "O 77%, P 21%"}, {"frequency_cm-1": 219, "symmetry": "Au (∥ b)", "relative_intensity": 0, "raman_active": false, "kinetic_energy": "O 76%, P 22%"}, {"frequency_cm-1": 222, "symmetry": "Bg", "relative_intensity": null, "raman_active": true, "kinetic_energy": "O 82%"}, {"frequency_cm-1": 232, "symmetry": "Au (∥ b)", "relative_intensity": 0, "raman_active": false, "kinetic_energy": "O 78%"}, {"frequency_cm-1": 238, "symmetry": "Bg", "relative_intensity": null, "raman_active": true, "kinetic_energy": "Mn 53%, O 40%"}, {"frequency_cm-1": 241, "symmetry": "Ag", "relative_intensity": null, "raman_active": true, "kinetic_energy": "O 48%, Mn 48%"}, {"frequency_cm-1": 248, "symmetry": "Bu (⊥ b)", "relative_intensity": 5, "raman_active": false, "kinetic_energy": "O 74%"}, {"frequency_cm-1": 249, "symmetry": "Ag", "relative_intensity": null, "raman_active": true, "kinetic_energy": "O 87%"}, {"frequency_cm-1": 265, "symmetry": "Au (∥ b)", "relative_intensity": 1, "raman_active": false, "kinetic_energy": "O 49%, Mn 40%"}, {"frequency_cm-1": 269, "symmetry": "Bu (⊥ b)", "relative_intensity": 3, "raman_active": false, "kinetic_energy": "O 66%, Mn 25%"}, {"frequency_cm-1": 278, "symmetry": "Bg", "relative_intensity": null, "raman_active": true, "kinetic_energy": "O 60%, P 18%"}, {"frequency_cm-1": 286, "symmetry": "Au (∥ b)", "relative_intensity": 0, "raman_active": false, "kinetic_energy": "O 83%"}, {"frequency_cm-1": 290, "symmetry": "Bu (⊥ b)", "relative_intensity": 2, "raman_active": false, "kinetic_energy": "O 76%"}, {"frequency_cm-1": 291, "symmetry": "Ag", "relative_intensity": null, "raman_active": true, "kinetic_energy": "O 73%"}, {"frequency_cm-1": 305, "symmetry": "Bu (⊥ b)", "relative_intensity": 3, "raman_active": false, "kinetic_energy": "O 68%, P 22%"}, {"frequency_cm-1": 312, "symmetry": "Au (∥ b)", "relative_intensity": 0, "raman_active": false, "kinetic_energy": "O 80%"}, {"frequency_cm-1": 320, "symmetry": "Ag", "relative_intensity": null, "raman_active": true, "kinetic_energy": "O 85%"}, {"frequency_cm-1": 331, "symmetry": "Bg", "relative_intensity": null, "raman_active": true, "kinetic_energy": "O 85%"}, {"frequency_cm-1": 350, "symmetry": "Ag", "relative_intensity": null, "raman_active": true, "kinetic_energy": "O 82%"}, {"frequency_cm-1": 352, "symmetry": "Bu (⊥ b)", "relative_intensity": 1, "raman_active": false, "kinetic_energy": "O 84%"}, {"frequency_cm-1": 355, "symmetry": "Bg", "relative_intensity": null, "raman_active": true, "kinetic_energy": "O 86%"}, {"frequency_cm-1": 365, "symmetry": "Au (∥ b)", "relative_intensity": 0, "raman_active": false, "kinetic_energy": "O 87%"}, {"frequency_cm-1": 373, "symmetry": "Bu (⊥ b)", "relative_intensity": 2, "raman_active": false, "kinetic_energy": "O 74%"}, {"frequency_cm-1": 376, "symmetry": "Bg", "relative_intensity": null, "raman_active": true, "kinetic_energy": "O 75%"}, {"frequency_cm-1": 394, "symmetry": "Ag", "relative_intensity": null, "raman_active": true, "kinetic_energy": "O 90%"}, {"frequency_cm-1": 395, "symmetry": "Au (∥ b)", "relative_intensity": 0, "raman_active": false, "kinetic_energy": "O 89%"}, {"frequency_cm-1": 415, "symmetry": "Bu (⊥ b)", "relative_intensity": 11, "raman_active": false, "kinetic_energy": "O 81%"}, {"frequency_cm-1": 416, "symmetry": "Bg", "relative_intensity": null, "raman_active": true, "kinetic_energy": "O 88%"}, {"frequency_cm-1": 422, "symmetry": "Au (∥ b)", "relative_intensity": 1, "raman_active": false, "kinetic_energy": "O 88%"}, {"frequency_cm-1": 436, "symmetry": "Ag", "relative_intensity": null, "raman_active": true, "kinetic_energy": "O 93%"}, {"frequency_cm-1": 440, "symmetry": "Bg", "relative_intensity": null, "raman_active": true, "kinetic_energy": "O 86%"}, {"frequency_cm-1": 442, "symmetry": "Bu (⊥ b)", "relative_intensity": 18, "raman_active": false, "kinetic_energy": "O 80%"}, {"frequency_cm-1": 448, "symmetry": "Au (∥ b)", "relative_intensity": 8, "raman_active": false, "kinetic_energy": "O 85%"}, {"frequency_cm-1": 455, "symmetry": "Bg", "relative_intensity": null, "raman_active": true, "kinetic_energy": "O 88%"}, {"frequency_cm-1": 458, "symmetry": "Ag", "relative_intensity": null, "raman_active": true, "kinetic_energy": "O 77%, P 17%"}, {"frequency_cm-1": 460, "symmetry": "Bu (⊥ b)", "relative_intensity": 17, "raman_active": false, "kinetic_energy": "O 79%"}, {"frequency_cm-1": 483, "symmetry": "Ag", "relative_intensity": null, "raman_active": true, "kinetic_energy": "O 93%"}, {"frequency_cm-1": 497, "symmetry": "Bu (⊥ b)", "relative_intensity": 24, "raman_active": false, "kinetic_energy": "O 63%, P 35%"}, {"frequency_cm-1": 500, "symmetry": "Ag", "relative_intensity": null, "raman_active": true, "kinetic_energy": "O 60%, P 37%"}, {"frequency_cm-1": 502, "symmetry": "Au (∥ b)", "relative_intensity": 0, "raman_active": false, "kinetic_energy": "O 68%, P 31%"}, {"frequency_cm-1": 507, "symmetry": "Bu (⊥ b)", "relative_intensity": 7, "raman_active": false, "kinetic_energy": "O 73%, P 25%"}, {"frequency_cm-1": 512, "symmetry": "Bg", "relative_intensity": null, "raman_active": true, "kinetic_energy": "O 70%, P 22%"}, {"frequency_cm-1": 518, "symmetry": "Ag", "relative_intensity": null, "raman_active": true, "kinetic_energy": "O 66%, P 25%"}, {"frequency_cm-1": 524, "symmetry": "Bg", "relative_intensity": null, "raman_active": true, "kinetic_energy": "O 62%, P 29%"}, {"frequency_cm-1": 526, "symmetry": "Bu (⊥ b)", "relative_intensity": 1, "raman_active": false, "kinetic_energy": "O 81%"}, {"frequency_cm-1": 531, "symmetry": "Au (∥ b)", "relative_intensity": 0, "raman_active": false, "kinetic_energy": "O 76%, P 15%"}, {"frequency_cm-1": 547, "symmetry": "Au (∥ b)", "relative_intensity": 9, "raman_active": false, "kinetic_energy": "O 71%, P 25%"}, {"frequency_cm-1": 554, "symmetry": "Ag", "relative_intensity": null, "raman_active": true, "kinetic_energy": "O 75%, P 24%"}, {"frequency_cm-1": 558, "symmetry": "Bg", "relative_intensity": null, "raman_active": true, "kinetic_energy": "O 77%, P 21%"}, {"frequency_cm-1": 566, "symmetry": "Bu (⊥ b)", "relative_intensity": 7, "raman_active": false, "kinetic_energy": "O 74%, P 21%"}, {"frequency_cm-1": 567, "symmetry": "Au (∥ b)", "relative_intensity": 0, "raman_active": false, "kinetic_energy": "O 75%, P 20%"}, {"frequency_cm-1": 568, "symmetry": "Bg", "relative_intensity": null, "raman_active": true, "kinetic_energy": "O 78%"}, {"frequency_cm-1": 606, "symmetry": "Au (∥ b)", "relative_intensity": 3, "raman_active": false, "kinetic_energy": "O 57%, P 43%"}, {"frequency_cm-1": 660, "symmetry": "Ag", "relative_intensity": null, "raman_active": true, "kinetic_energy": "O 61%, P 39%"}, {"frequency_cm-1": 703, "symmetry": "Bu (⊥ b)", "relative_intensity": 3, "raman_active": false, "kinetic_energy": "O 52%, P 34%"}, {"frequency_cm-1": 706, "symmetry": "Au (∥ b)", "relative_intensity": 0, "raman_active": false, "kinetic_energy": "O 57%, P 34%"}, {"frequency_cm-1": 725, "symmetry": "Bg", "relative_intensity": null, "raman_active": true, "kinetic_energy": "O 42%, P 34%, Si 24%"}, {"frequency_cm-1": 739, "symmetry": "Bg", "relative_intensity": null, "raman_active": true, "kinetic_energy": "O 38%, P 38%, Si 25%"}, {"frequency_cm-1": 741, "symmetry": "Ag", "relative_intensity": null, "raman_active": true, "kinetic_energy": "Si 35%, O 34%, P 30%"}, {"frequency_cm-1": 744, "symmetry": "Bu (⊥ b)", "relative_intensity": 1, "raman_active": false, "kinetic_energy": "Si 38%, P 34%, O 29%"}, {"frequency_cm-1": 747, "symmetry": "Ag", "relative_intensity": null, "raman_active": true, "kinetic_energy": "P 56%, O 39%"}, {"frequency_cm-1": 789, "symmetry": "Bg", "relative_intensity": null, "raman_active": true, "kinetic_energy": "P 58%, Si 28%"}, {"frequency_cm-1": 791, "symmetry": "Au (∥ b)", "relative_intensity": 5, "raman_active": false, "kinetic_energy": "P 56%, Si 27%, O 16%"}, {"frequency_cm-1": 793, "symmetry": "Bu (⊥ b)", "relative_intensity": 0, "raman_active": false, "kinetic_energy": "P 61%, Si 25%"}, {"frequency_cm-1": 955, "symmetry": "Ag", "relative_intensity": null, "raman_active": true, "kinetic_energy": "O 83%, P 16%", "motion": "stretches P–O"}, {"frequency_cm-1": 956, "symmetry": "Bu (⊥ b)", "relative_intensity": 100, "raman_active": false, "kinetic_energy": "O 82%, P 16%", "motion": "stretches P–O"}, {"frequency_cm-1": 957, "symmetry": "Bg", "relative_intensity": null, "raman_active": true, "kinetic_energy": "O 81%, P 16%", "motion": "stretches P–O"}, {"frequency_cm-1": 1036, "symmetry": "Au (∥ b)", "relative_intensity": 9, "raman_active": false, "kinetic_energy": "O 72%, P 27%", "motion": "stretches P–O"}, {"frequency_cm-1": 1045, "symmetry": "Bu (⊥ b)", "relative_intensity": 20, "raman_active": false, "kinetic_energy": "O 68%, P 32%", "motion": "stretches P–O"}, {"frequency_cm-1": 1046, "symmetry": "Bg", "relative_intensity": null, "raman_active": true, "kinetic_energy": "O 69%, P 31%", "motion": "stretches P–O"}, {"frequency_cm-1": 1056, "symmetry": "Ag", "relative_intensity": null, "raman_active": true, "kinetic_energy": "O 72%, P 28%", "motion": "stretches P–O"}, {"frequency_cm-1": 1063, "symmetry": "Au (∥ b)", "relative_intensity": 2, "raman_active": false, "kinetic_energy": "O 84%, P 15%", "motion": "stretches P–O"}, {"frequency_cm-1": 1075, "symmetry": "Bu (⊥ b)", "relative_intensity": 96, "raman_active": false, "kinetic_energy": "O 70%, P 29%", "motion": "stretches P–O"}, {"frequency_cm-1": 1090, "symmetry": "Au (∥ b)", "relative_intensity": 6, "raman_active": false, "kinetic_energy": "O 72%, P 28%", "motion": "stretches P–O"}, {"frequency_cm-1": 1105, "symmetry": "Bg", "relative_intensity": null, "raman_active": true, "kinetic_energy": "O 71%, P 27%", "motion": "stretches P–O"}, {"frequency_cm-1": 1117, "symmetry": "Ag", "relative_intensity": null, "raman_active": true, "kinetic_energy": "O 76%, P 22%", "motion": "stretches P–O"}, {"frequency_cm-1": 1126, "symmetry": "Bu (⊥ b)", "relative_intensity": 10, "raman_active": false, "kinetic_energy": "O 80%", "motion": "stretches P–O"}, {"frequency_cm-1": 1134, "symmetry": "Bg", "relative_intensity": null, "raman_active": true, "kinetic_energy": "O 76%", "motion": "stretches P–O"}, {"frequency_cm-1": 1149, "symmetry": "Ag", "relative_intensity": null, "raman_active": true, "kinetic_energy": "O 80%", "motion": "stretches P–O"}, {"frequency_cm-1": 1151, "symmetry": "Au (∥ b)", "relative_intensity": 29, "raman_active": false, "kinetic_energy": "O 79%", "motion": "stretches P–O"}, {"frequency_cm-1": 1181, "symmetry": "Bu (⊥ b)", "relative_intensity": 30, "raman_active": false, "kinetic_energy": "O 82%", "motion": "stretches P–O"}, {"frequency_cm-1": 1197, "symmetry": "Bg", "relative_intensity": null, "raman_active": true, "kinetic_energy": "O 69%, P 23%", "motion": "stretches P–O"}, {"frequency_cm-1": 1201, "symmetry": "Au (∥ b)", "relative_intensity": 38, "raman_active": false, "kinetic_energy": "O 62%, P 38%", "motion": "stretches P–O"}, {"frequency_cm-1": 1202, "symmetry": "Ag", "relative_intensity": null, "raman_active": true, "kinetic_energy": "O 63%, P 37%", "motion": "stretches P–O"}, {"frequency_cm-1": 1210, "symmetry": "Ag", "relative_intensity": null, "raman_active": true, "kinetic_energy": "O 59%, P 41%", "motion": "stretches P–O"}, {"frequency_cm-1": 1211, "symmetry": "Bu (⊥ b)", "relative_intensity": 0, "raman_active": false, "kinetic_energy": "O 59%, P 41%", "motion": "stretches P–O"}, {"frequency_cm-1": 1212, "symmetry": "Bg", "relative_intensity": null, "raman_active": true, "kinetic_energy": "O 64%, P 33%", "motion": "stretches P–O"}, {"frequency_cm-1": 1222, "symmetry": "Bu (⊥ b)", "relative_intensity": 12, "raman_active": false, "kinetic_energy": "O 59%, P 41%", "motion": "stretches P–O"}, {"frequency_cm-1": 1231, "symmetry": "Bg", "relative_intensity": null, "raman_active": true, "kinetic_energy": "O 64%, P 31%", "motion": "stretches P–O"}, {"frequency_cm-1": 1232, "symmetry": "Au (∥ b)", "relative_intensity": 43, "raman_active": false, "kinetic_energy": "O 59%, P 41%", "motion": "stretches P–O"}, {"frequency_cm-1": 1253, "symmetry": "Au (∥ b)", "relative_intensity": 0, "raman_active": false, "kinetic_energy": "O 79%, P 19%", "motion": "stretches P–O"}, {"frequency_cm-1": 1262, "symmetry": "Ag", "relative_intensity": null, "raman_active": true, "kinetic_energy": "O 77%, P 22%", "motion": "stretches P–O"}]}, "structure": {"cell": {"a": 17.14, "b": 5.072, "c": 12.411, "beta": 103.35}, "sites": [["Mn", "8f", 0.2461, 0.1544, 0.1313], ["Si", "4e", 0, 0.8511, 0.25], ["P", "8f", 0.1218, 0.3583, 0.6324], ["P", "8f", 0.1338, 0.169, 0.4147], ["O", "8f", 0.0433, 0.3363, 0.6765], ["O", "8f", 0.0636, 0.037, 0.3296], ["O", "8f", 0.0914, 0.2156, 0.5153], ["O", "8f", 0.1393, 0.3591, 0.1177], ["O", "8f", 0.153, 0.426, 0.3697], ["O", "8f", 0.1891, 0.1942, 0.7014], ["O", "8f", 0.2015, 0.0238, 0.9529]], "relaxed_in": "r²SCAN+U (U = 1.7 eV on Mn)", "starting_structure": "a measured one from the Crystallography Open Database"}, "ground_state": {"method": "r²SCAN+U", "program": "dft", "energy_above_hull_meV_per_atom": 0, "magnetic_order": "antiferromagnetic"}, "notes_on_the_results": {"notes": ["The second strongest line, at 1075 cm⁻¹, is 96% as strong as the strongest, so a small error could make them change places.", "The Born charges, as means over directions and each element's atoms, are 2.41 for Mn, 3.86 for Si, 3.68 for P and −1.67 for O. A line's dipole needn't follow from the mean Born charges, since their principal values run from −3.72 to −0.96 for O."]}, "run_times": {"this_property": ["r²SCAN+U finite-difference Γ-point phonons with their ground state (42 atoms, 25 k-points, spin-polarised): 78 min on 16 vCPUs (AMD EPYC).", "r²SCAN+U single point with Berry-phase polarisation, 64 runs (42 atoms, 50 k-points, spin-polarised): 3.2 to 7.7 min each on 16 vCPUs (AMD EPYC), summing to 5.2 h.", "HSE06 single point (42 atoms, 9 k-points, spin-polarised): 58 s on 16 vCPUs (AMD EPYC).", "HSE06 DFPT permittivity and Born charges with their ground state (42 atoms, 9 k-points, spin-polarised): 16 min on 32 vCPUs (AMD EPYC).", "Together these used 113 vCPU-hours."]}}